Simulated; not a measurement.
{"formula": "Ca3MgSi2O8", "space_group": "P2_1/c", "property": "elastic stiffness", "method": {"name": "r²SCAN, from the stresses under strains of about 1% with the atoms relaxed, at 0 K", "program": "dft", "known_error": "In our tests of r²SCAN on semiconductors and insulators without moments, the bulk modulus was typically 6% from the measured one (167 crystals), and the shear modulus 4%, mostly too high (57)."}, "notes": ["The constants are the independent ones, in Voigt's notation, with x along a and y in the plane of a and b.", "The first three moduli are a polycrystal's, as Hill's means of Reuss's and Voigt's bounds, and they give the sound speeds and the Debye temperature. The hydrostatic bulk modulus is a single crystal's, in the limit of zero pressure. The minimum conductivity is Cahill's estimate of what vibrations alone would carry in the same solid fully disordered, at high temperature, and isn't the crystal's.", "An elastically stable crystal can still have unstable vibrations.", "The remaining notes are on the crystal's structure and ground state.", "The gap in r²SCAN is typically 20 to 30% too narrow, by our tests."], "structure": {"cell": {"a": 9.345, "b": 5.294, "c": 13.258, "beta": 92.33}, "sites": [["Ca", "4e", 0.0738, 0.2286, 0.4204], ["Ca", "4e", 0.2195, 0.6766, 0.2577], ["Ca", "4e", 0.424, 0.2391, 0.0979], ["Mg", "4e", 0.2539, 0.7416, 0.5048], ["Si", "4e", 0.0938, 0.2263, 0.1418], ["Si", "4e", 0.3973, 0.2281, 0.3679], ["O", "4e", 0.0588, 0.7025, 0.4235], ["O", "4e", 0.067, 0.1902, 0.7559], ["O", "4e", 0.1747, 0.0415, 0.5842], ["O", "4e", 0.1866, 0.5286, 0.6278], ["O", "4e", 0.3022, 0.086, 0.938], ["O", "4e", 0.3232, 0.5519, 0.8747], ["O", "4e", 0.402, 0.1373, 0.7592], ["O", "4e", 0.447, 0.7121, 0.0725]], "relaxed_in": "r²SCAN", "starting_structure": "a measured one from the Crystallography Open Database"}, "values": {"bulk_modulus_GPa": 111, "shear_modulus_GPa": 55.7, "young_modulus_GPa": 143, "poisson_ratio": 0.28, "elastically_stable": true, "elastic_constants_GPa": {"C11": 138, "C12": 109, "C13": 47.3, "C22": 205, "C23": 62.4, "C33": 244, "C44": 65.3, "C55": 44.1, "C66": 76.9, "C15": -2.9, "C25": 17.7, "C35": 10.3, "C46": 6.2}, "density_g_per_cm3": 3.33, "hydrostatic_bulk_modulus_GPa": 107, "bulk_modulus_bounds_GPa": [107, 114], "shear_modulus_bounds_GPa": [49.6, 61.9], "universal_anisotropy_index": 1.3, "bulk_over_shear_modulus": 1.98, "young_moduli_along_x_y_z_GPa": [75.9, 109, 221], "linear_compressibilities_along_x_y_z_per_TPa": [5.21, 1.33, 2.78], "longitudinal_sound_speed_km_per_s": 7.45, "transverse_sound_speed_km_per_s": 4.09, "mean_sound_speed_km_per_s": 4.56, "debye_temperature_K": 598, "minimum_lattice_thermal_conductivity_W_per_m_K": 1.7}, "measured": ["Measured: density 3.33 g/cm³ (merwinite)."], "ground_state": {"method": "r²SCAN", "program": "dft", "energy_above_hull_meV_per_atom": 17, "magnetic_order": "none"}, "run_times": {"this_property": ["r²SCAN relaxation in a fixed cell for the elastic constants, 9 runs (56 atoms, 30 k-points): from 14 s (1 step) to 63 s (7 steps) on 16 vCPUs (AMD EPYC), summing to 7.2 min."]}}